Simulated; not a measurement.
{"formula": "BaAg2Te2", "space_group": "Pnma", "property": "electronic permittivity and Born charges", "method": {"name": "HSE06 perturbation theory, with the ions held, on the structure from r²SCAN+rVV10", "program": "our DFT code", "known_error": "In our tests of HSE06 on 19 crystals without moments, the electronic permittivity was typically 2% from the measured one, and at worst 35% too low."}, "notes": ["Those differ slightly, which adds to the error of any difference between the runs, and can by itself fail a check.", "The structure's stability wasn't tested in HSE06.", "The values leave out spin–orbit coupling.", "The remaining notes are on the crystal's structure and ground state.", "r²SCAN+rVV10 puts Cu's and Ag's filled d levels too high, so such a compound's gap is typically 0.6 to 1.1 eV too narrow, and can close.", "With spin–orbit coupling a gap in r²SCAN+rVV10 is usually too narrow, so it needn't be nearer the real one than the gap without."], "caution": "Some of these results are doubtful; see the notes after them.", "structure": {"cell": {"a": 10.908, "b": 4.602, "c": 11.824}, "sites": [["Ag", "4c", 0.0566, 0.25, 0.0816], ["Ag", "4c", 0.0574, 0.25, 0.5475], ["Ba", "4c", 0.2543, 0.25, 0.8066], ["Te", "4c", 0.3149, 0.25, 0.5196], ["Te", "4c", 0.4794, 0.25, 0.1886]], "relaxed_in": "r²SCAN+rVV10", "starting_structure": "a calculated one from the Materials Project"}, "values": {"electronic_permittivity": null, "refractive_index": null, "principal_refractive_indices": null, "birefringence": null, "reflectance_below_the_gap": null, "electronic_polarisability_Å3_per_formula_unit": null, "electronic_permittivity_tensor": null, "born_charges_e": null}, "ground_state": {"method": "r²SCAN+rVV10", "program": "our DFT code", "energy_above_hull_meV_per_atom": 0, "magnetic_order": "none"}, "notes_on_the_results": {"notes": ["The numbers that follow are only as calculated, and are too unsure to count as results. The response to a field didn't converge with the k-points of our usual mesh, and no finer one was run.", "Electronic permittivity ε∞, with the ions held: 7.71 along a, 7.72 along b and 8.36 along c, with a mean of 7.93. Well below the gap and above the vibrations, the mean gives a refractive index of 2.816, and the birefringence is 0.116.", "Born charges in e, as means over directions: Ag1 +1.10, Ag2 +1.08, Ba +2.86, Te1 −2.56 (principal values −2.86, −2.56 and −2.25), Te2 −2.49 (principal values −2.68, −2.66 and −2.12).", "Where the gap without exact exchange is narrow or closed, as it is here, HSE06's electronic permittivity can be far off.", "The remaining notes are on the crystal's structure and ground state.", "An estimate puts this formula's other structure higher. It rests on a stored DFT result in VASP's r²SCAN+rVV10, shifted by a fit to the scale of our DFT code's r²SCAN+rVV10. Only the shift depends on a structure that a learned potential relaxed.", "The ground state's band edges weren't searched for again with spin–orbit coupling, so its gap with that may be too wide."]}, "run_times": {"this_property": ["Our DFT code, HSE06 single point (20 atoms, 12 k-points): 41 s on 16 vCPUs (AMD EPYC).", "Our DFT code, HSE06 DFPT permittivity and Born charges with their ground state (20 atoms, 12 k-points): 34 min on 32 vCPUs (AMD EPYC).", "Our DFT code, r²SCAN DFPT permittivity and Born charges with their ground state (20 atoms, 12 k-points): 4.9 min on 16 vCPUs (AMD EPYC).", "Our DFT code, r²SCAN DFPT permittivity and Born charges with their ground state (20 atoms, 40 k-points, 160-point k-mesh for the density and further k-points of its own for the field's response): 7.4 min on 16 vCPUs (AMD EPYC).", "Together these used 21 vCPU-hours."]}}